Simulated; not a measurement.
{"formula": "DyAlO3", "space_group": "Pnma", "property": "electronic permittivity and Born charges", "method": {"name": "HSE06 perturbation theory, with the ions held, on the structure from r²SCAN", "program": "our DFT code", "known_error": "In our tests of HSE06 on 19 crystals without moments, the electronic permittivity was typically 2% from the measured one, and at worst 35% too low, but no tested crystal had 4f in the core."}, "notes": ["The indices and the reflectance, at normal incidence, hold well below the gap and above the vibrations, and the polarisability is by Clausius and Mossotti's relation. A single permittivity is a mean over directions, and the single index and the reflectance follow from the mean electronic permittivity. The principal indices are listed lowest first, and the birefringence is their spread.", "Tensors have x along a and y in the plane of a and b, and a Born tensor is that of the atom at its site's listed position, with a row for each direction of the field. An element's sites are numbered in the structure's order.", "The structure's stability wasn't tested in HSE06.", "The remaining notes are on the crystal's structure and ground state.", "Dy is calculated as trivalent, with its 4f electrons held in the core, so their moment and levels are left out. Its PAW file is pslibrary's, regenerated with an added f projector that was set by agreement with VASP.", "The gap in r²SCAN is usually too narrow, but the 4f levels that are left out, above all Pr's and Tb's, can really lie inside a wide gap, and make the real one narrower still."], "caution": "The crystal's structure or ground state is in some doubt; see the notes after the results.", "values": {"electronic_permittivity": 3.74, "refractive_index": 1.93, "principal_refractive_indices": [1.918, 1.935, 1.947], "birefringence": 0.029, "reflectance_below_the_gap": 0.101, "electronic_polarisability_Å3_per_formula_unit": 5.77, "electronic_permittivity_tensor": [[3.74, 0, 0], [0, 3.68, 0], [0, 0, 3.79]], "born_charges_e": [{"site": "Dy", "mean": 3.88, "tensor": [[3.88, 0, -0.01], [0, 3.74, 0], [0.18, 0, 4.02]]}, {"site": "Al", "mean": 2.98, "tensor": [[2.99, -0.08, 0.18], [0, 2.98, 0.17], [0.01, -0.04, 2.96]]}, {"site": "O1", "mean": -2.29, "tensor": [[-2.14, 0, -0.21], [0, -2.34, 0], [-0.3, 0, -2.39]]}, {"site": "O2", "mean": -2.28, "tensor": [[-2.36, 0.06, 0.06], [0.07, -2.19, -0.11], [0.03, -0.14, -2.3]]}]}, "structure": {"cell": {"a": 5.319, "b": 7.371, "c": 5.171}, "sites": [["Dy", "4c", 0.0531, 0.25, 0.4874], ["Al", "4a", 0, 0, 0], ["O", "4c", 0.4786, 0.25, 0.5844], ["O", "8d", 0.207, 0.5446, 0.7069]], "relaxed_in": "r²SCAN", "starting_structure": "a calculated one from the Materials Project"}, "ground_state": {"method": "r²SCAN", "program": "our DFT code", "energy_above_hull_meV_per_atom": 0, "magnetic_order_without_4f_moments": "none"}, "notes_on_the_results": {"notes": ["The remaining notes are on the crystal's structure and ground state.", "Learned potentials relaxed some other structures of this formula and put them higher, and DFT didn't calculate them, so one may still be lower."]}, "run_times": {"this_property": ["Our DFT code, HSE06 single point (20 atoms, 18 k-points): 31 s on 16 vCPUs (Intel Xeon).", "Our DFT code, HSE06 DFPT permittivity and Born charges with their ground state (20 atoms, 18 k-points): 3.4 min on 16 vCPUs (Intel Xeon).", "Together these used 62 vCPU-minutes."]}}